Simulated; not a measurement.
{"formula": "MgSO4·H2O", "space_group": "C2/c", "property": "point defect", "of": {"defect": "Cu on Mg's site"}, "method": {"name": "r²SCAN supercell at one k-point, searched from several starting structures in PBEsol, relaxed in VASP, given its energies by single points in our DFT code, corrected for its size, and set against HSE06's band edges", "program": "VASP 6.6.1 for the supercells' structures, with our DFT code for their energies, our DFT code for the band edges and the permittivity, and pydefect 0.10.1 for the correction", "known_error": "Twenty-nine levels of Ti to Cu, nearly all in tetrahedral semiconductors, were 0.2 eV from measured ones on average, but both in gaps of over 3.5 eV were 0.8 too high; formation energies were 0.5 eV off for Schottky and Frenkel pairs, nearly all in halides, and a like calculation of neutral oxygen vacancies was 0.8 eV off. All those tests but the oxygen vacancies' had VASP's energies for the supercells, and not our DFT code's. The cells weren't relaxed again in our DFT code, which would usually change the energies only slightly. A capture's relaxation and emission peak are more sensitive to that."}, "notes": ["Charges from +1 to −3 were calculated, in a supercell of 90 atoms whose images lie 10.3 Å apart. There, at one mean-value k-point, away from Γ, VASP relaxed 17 defect structures with PBEsol, and then, with r²SCAN, the best at each charge that the defect held. A relaxation stops, often at its first step in the second functional, once it is predicted to gain under 4 meV more in the first or 8 meV in the second, and that gain is counted. One that runs out of steps may have up to 50 meV left. The size correction (after Kumagai and Oba) uses a static permittivity of 4.5 to 7.8 by axis.", "Where Cu has a partly filled d or f shell, its levels are less sure, since r²SCAN misplaces such a shell.", "Each charge's spin was chosen at a k-point that splits degenerate levels, and in PBEsol unless another came close there, so a higher one may be the true one. Only the nearest neighbours are listed, so longer bonds may be left out. HSE06 often makes so wide a gap too narrow, by a few tenths of an eV or, in the widest, by over 2 eV, so levels may lie further from one edge or both than is given, and one just inside the true gap may be missed. The edges' error also passes into the formation energies of charged states, and of those with a shallow or localised carrier.", "The remaining notes are on the crystal's structure and ground state.", "The gap in r²SCAN is typically 20 to 30% too narrow, by our tests."], "caution": "Some of these results are doubtful; see the notes after them.", "structure": {"cell": {"a": 6.783, "b": 7.775, "c": 7.507, "beta": 116.09}, "sites": [["Mg", "4c", 0.25, 0.25, 0], ["H", "8f", 0.0875, 0.0439, 0.7057], ["S", "4e", 0, 0.4113, 0.25], ["O", "4e", 0, 0.8812, 0.25], ["O", "8f", 0.0259, 0.3037, 0.1013], ["O", "8f", 0.1972, 0.477, 0.8466]], "relaxed_in": "r²SCAN", "starting_structure": "a measured one from the Crystallography Open Database"}, "values": {"host_band_gap_eV": 7.67, "stable_charges": [1, 0, -1], "transition_levels": [{"charges": "+1/0", "above_valence_band_eV": 1.18, "below_conduction_band_eV": 6.49}, {"charges": "0/-1", "above_valence_band_eV": 4.39, "below_conduction_band_eV": 3.28}], "formation_energy_with_fermi_level_at_valence_band_top_eV": {"+1": -1.1, "0": 0.08, "-1": 4.47}, "formation_energy_with_fermi_level_in_mid_gap_eV": 0.08, "growth_for_these_energies": {"favours_the_defect": "most", "chemical_potentials_from_elements_at_0_K_eV": {"Cu": 0.0, "Mg": -5.5}, "in_equilibrium_with": ["solid CuSO₄·H₂O from the Materials Project"]}, "unpaired_electrons": {"+1": 2, "0": 1, "-1": 0}, "capture_of_a_carrier": {"charge_before": -1, "captures": "hole", "zero_phonon_line_eV": 4.39, "relaxation_energy_eV": 1.18, "mean_phonon_energy_meV": 97, "huang_rhys_factor": 12.1, "classical_barrier_to_nonradiative_capture_eV": 2.2, "emission_peak_if_radiative_eV": 3.22, "emission_width_at_300_K_eV": 0.81}}, "ground_state": {"method": "r²SCAN", "program": "our DFT code", "energy_above_hull_meV_per_atom": 0, "magnetic_order": "none"}, "notes_on_the_results": {"notes": ["Aligned by the mean electrostatic potential, HSE06's valence-band top lies 0.86 eV below r²SCAN's, and its conduction-band bottom 0.39 eV above r²SCAN's, whose gap is 6.43 eV with the supercell's settings. Unless it is said below, a deep level stays put while those edges move, so its depth changes by that edge's shift.", "The formation energies and levels are from single points in our DFT code with r²SCAN, at the same k-point, on the structures that VASP relaxed: the perfect cell's and the defect's at charges of +1, 0 and −1. The elements' energies are our DFT code's too, as the chemical potentials are. The structures, the spins, the orbitals that decide which states count and the relaxation that follows a capture are VASP's. So are r²SCAN's own gap and band edges above, and the energy by which the perfect crystal traps a carrier, which therefore compares only roughly with the energies here.", "At a charge of −1, it has 6 O at 2.15 to 2.33 Å and 2 H at 2.59 Å, where Mg had 6 O at 2.02 to 2.15 Å and 2 H at 2.55 Å. At a charge of 0, with one unpaired electron and 75% of the atoms' spin on one Cu, it has 6 O at 1.98 to 2.30 Å, where Mg had 6 O at 2.02 to 2.15 Å. At a charge of +1, with two unpaired electrons and 51% of the atoms' spin on one Cu, it has 6 O at 1.98 to 2.06 Å, where Mg had 6 O at 2.02 to 2.15 Å.", "At a charge of −1 the defect can capture a hole from the valence-band top, which frees 4.39 eV. The atoms then move, by 2.4 amu^½ Å in mass-weighted distance, and give 1.18 eV to phonons, so the emission peaks at 3.22 eV. Of that relaxation, 0.50 eV is the correction for the cell's size, mostly for the ions' polarisation beyond it. The motion and its forces are only those within the cell. By the forces that set off that motion, the phonons' mean energy is 97 meV, and so the Huang–Rhys factor is 12. That makes the band 0.80 eV wide at half its height in the cold, and 0.81 eV at 300 K. The two states' parabolas cross 2.2 eV up, which is the classical barrier to capture without light. Any error in HSE06's gap passes into these energies. Stiff modes rule the phonons' mean energy, so the Huang–Rhys factor is a lower bound. This isn't the light of a transition within Cu's own d or f shells, which wasn't calculated. The hole is taken from its band's edge, though by this method it first traps itself in this crystal, by 0.91 eV, which would lower the zero-phonon line by as much. In our tests in GaN, this method's emission peaks were 0.15 to 0.9 eV too low.", "H₂ and O₂ are taken as no richer than at 1000 K and 1 bar, and all else is at 0 K. With the Fermi level less than 1.10 eV above the valence-band top, or less than 3.20 eV below the conduction-band bottom, its energy is below zero, so it would form until it had pushed the Fermi level back."]}, "run_times": {"this_property": ["Our DFT code, r²SCAN single point (18 atoms, 63 k-points): 14 s on 4 vCPUs (Intel Xeon).", "Our DFT code, HSE06 single point (18 atoms, 30 k-points): 28 s on 16 vCPUs (Intel Xeon).", "Our DFT code, r²SCAN single point with band energies (18 atoms, 135 k-points, bands at 4 k-points): 21 s on 4 vCPUs (Intel Xeon).", "Our DFT code, r²SCAN DFPT Γ-point phonons, permittivity and Born charges with their ground state (18 atoms, 63 k-points, further k-points of its own for the field's response): 24 s on 16 vCPUs (AMD EPYC).", "pydefect, finite-size charge corrections, 17 runs: 1 to 4 s each on 4 vCPUs (AMD EPYC), summing to 43 s.", "Our DFT code, r²SCAN single point, 4 runs (90 atoms, 1 k-point): from 31 s to 79 s (spin-polarised) on 4 vCPUs (Intel Xeon), summing to 3.6 min.", "Its runs, timed or not, include those on the perfect crystal, and any on an element, but not those behind its hull of competing phases."]}}